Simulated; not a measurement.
{"formula": "KNbBr6", "space_group": "C2/c", "property": "refractive index and optical absorption", "method": {"name": "r²SCAN+rVV10 by independent particles, moved to HSE06's gap, without excitons, local fields, phonons or spin–orbit coupling", "program": "dft", "known_error": "In our tests on 54 crystals with direct gaps over 1.2 eV, it missed the refractive index measured below the gap by 3% on average, while Abbe numbers were about a quarter too high, and absorption near the edge was often only half the measured."}, "notes": ["The onsets share the error of HSE06's gap. We have no test on such crystals, and in our tests on other compounds of early transition metals HSE06 was usually wider than the measured gap, mostly an edge of absorption, by 0.4 to 1.0 eV.", "Coordinates of k are in the reciprocal axes of the conventional cell.", "The remaining notes are on the crystal's structure and ground state.", "The gap of a halide in r²SCAN+rVV10 is typically 25 to 35% too narrow, by our tests."], "caution": "Some of these results are doubtful; see the notes after them.", "values": {"refractive_index_at_long_wavelengths": 2.24, "electronic_permittivity": 5.0, "refractive_index_at_589_nm": 2.61, "refractive_index_at_589_nm_by_polarisation": {"at 13° from c": 2.52, "along b": 2.57, "at 17° from a": 2.74}, "birefringence_at_long_wavelengths": 0.09, "birefringence_at_589_nm": 0.225, "abbe_number": null, "onset_of_direct_absorption_at_1_per_μm_eV": 2.46, "onset_above_band_gap_eV": 0.14, "onset_of_direct_absorption_at_10_per_μm_eV": 2.6, "direct_absorption_at_589_nm_per_μm": 0, "efficiency_of_an_ideal_solar_cell_0.5_μm_thick_by_direct_absorption_percent": 12.7}, "structure": {"cell": {"a": 10.28, "b": 8.915, "c": 11.183, "beta": 93.73}, "sites": [["K", "4e", 0, 0.5192, 0.25], ["Nb", "4c", 0.25, 0.25, 0], ["Br", "8f", 0.0253, 0.1739, 0.9207], ["Br", "8f", 0.1831, 0.4762, 0.5039], ["Br", "8f", 0.1851, 0.2126, 0.2135]], "relaxed_in": "r²SCAN+rVV10", "starting_structure": "a guess, made by putting other elements into another crystal's structure, and relaxing or resizing it with learned potentials"}, "ground_state": {"method": "r²SCAN+rVV10", "program": "dft", "energy_above_hull_meV_per_atom": 0, "magnetic_order": "none"}, "notes_on_the_results": {"notes": ["Every transition is moved up by 0.69 eV, which makes the least direct gap 2.36 eV, as in HSE06. The band gap in HSE06 is 2.32 eV, and without phonons nothing is absorbed between the two.", "The transition across r²SCAN+rVV10's least direct gap, at the zone-boundary point k = (1, 0, 0), is forbidden or nearly so: its Kane energy 2|p|²/m is under 0.01 eV. The first transition at that point whose mean Kane energy is 1 eV or more lies 0.62 eV higher.", "The polarisations' onsets lie close together: their spread, from where one reaches 1 per μm to where all do, is 0.04 eV.", "Up to 9 eV, the mean ε₂, smoothed by 0.1 eV, has peaks of 8.1 at 2.9 eV, 3.7 at 5.8 eV and 4.3 at 7.3 eV.", "The mean index rises by 0.8200 from 656 to 486 nm, for an Abbe number of 2.0, which doesn't count, since the crystal absorbs at or near those wavelengths.", "Sunlight (AM1.5G) offers 8.6 mA/cm² above the band gap of 2.32 eV, of which a film 500 nm thick on a mirror, with no reflection at its front, absorbs 6.9. With only the radiative loss of a perfect absorber with that gap, a film's efficiency would be 12.7%.", "Spin–orbit coupling, which is left out, narrows the band gap by 0.10 eV, and may move the onsets by as much."]}, "run_times": {"this_property": ["HSE06 single point with band energies (16 atoms, 18 k-points, bands at 5 k-points): 27 s on 16 vCPUs (Intel Xeon).", "r²SCAN+rVV10 single point with independent-particle optics (16 atoms, 32 k-points, 163 bands, k·p interpolation between the k-points): 2.8 min on 4 vCPUs (Intel Xeon).", "r²SCAN+rVV10 single point with independent-particle optics (16 atoms, 32 k-points, 1 k-point for the optics, 42 empty bands): 53 s on 4 vCPUs (Intel Xeon).", "Together these used 22 vCPU-minutes."]}}